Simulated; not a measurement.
{"formula": "Cr3C2", "space_group": "Pnma", "property": "relaxed structure and ground state", "method": {"name": "rev-vdW-DF2", "program": "VASP 6.6.1", "in_general": "The crystal is relaxed with density functional theory in VASP, a plane-wave PAW code, using rev-vdW-DF2, a nonlocal van der Waals functional, with spin. DFT starts from a learned potential's guess (PET-MAD or PET-OMat) where that lies near the starting structure, and from the starting structure too where the guess goes far. A few collinear magnetic orders are tried wherever a moment survives, and the relaxation keeps the starting symmetry unless such an order lowers it. All this is at 0 K, for perfectly ordered crystals, without zero-point energy, spin–orbit coupling or a Hubbard U. VASP gives the energies, forces and stresses, and our own optimiser moves the atoms and the cell, with the stress corrected for the finite cutoff."}, "structure": {"cell": {"a": 5.457, "b": 2.781, "c": 11.41}, "sites": [["Cr", "4c", 0.0141, 0.25, 0.097], ["Cr", "4c", 0.1872, 0.25, 0.7263], ["Cr", "4c", 0.3679, 0.25, 0.9315], ["C", "4c", 0.0964, 0.25, 0.2971], ["C", "4c", 0.2393, 0.25, 0.5483]], "relaxed_in": "rev-vdW-DF2", "starting_structure": "a measured one from the Crystallography Open Database", "before_relaxation": {"space_group": "Pnma", "cell": {"a": 5.533, "b": 2.829, "c": 11.472}, "sites": [["Cr", "4c", 0.0163, 0.25, 0.0983], ["Cr", "4c", 0.1808, 0.25, 0.7265], ["Cr", "4c", 0.3691, 0.25, 0.9313], ["C", "4c", 0.0993, 0.25, 0.2939], ["C", "4c", 0.2404, 0.25, 0.5469]]}}, "values": {"volume_Å3_per_atom": 8.66, "density_g_per_cm3": 6.91, "formation_energy_eV_per_atom": -0.179, "band_gap_eV": 0.0, "magnetic_order": "none"}, "measured": ["Measured at an unlisted temperature: a = 5.533 Å, b = 2.829 Å and c = 11.472 Å (Acta Chemica Scandinavica, 1969; COD 9009906). The relaxed volume is 3.6% smaller. In the measured cell, the relaxed fractional coordinates put every atom within 0.04 Å of its measured place."], "notes_on_the_results": {"notes": ["Relaxed Cr₃C₂: space group Pnma, 20 atoms in the primitive cell, 8.66 Å³ per atom, 6.91 g/cm³", "Neighbours: Cr1 has 5 C at 2.01 to 2.58 Å and 11 Cr at 2.53 to 2.78 Å. Cr2 has 5 C (2 at 2.00, 1 at 2.05 and 2 at 2.10 Å) and 10 Cr at 2.51 to 2.78 Å. Cr3 has 5 C (2 at 2.01, 1 at 2.04 and 2 at 2.08 Å) and 9 Cr at 2.51 to 2.78 Å. C1 has 8 Cr at 2.00 to 2.58 Å. C2 has 7 Cr at 2.01 to 2.24 Å.", "Formation energy: −0.179 eV per atom, from antiferromagnetic bcc Cr (space group Im-3m) and graphite (space group P6_3/mmc).", "Magnetism: no moments. No lower state came from starting with parallel or opposed spins.", "Band gap (rev-vdW-DF2): none, so it is a metal. The density of states at the Fermi level, averaged over about 0.1 eV, is 0.76 per eV per atom."]}, "run_times": {"this_calculation": ["VASP, rev-vdW-DF2 single point, 29 runs: from 1.9 min (20 atoms, 128 k-points, light settings) to 37 min (20 atoms, 140 k-points, spin-polarised, light settings) on 32 vCPUs, summing to 4.2 h.", "The learned potential PET-OMat, finite-difference Hessian to precondition DFT's relaxation, 4 runs (20 atoms): 10 s each on 4 vCPUs, summing to 40 s.", "VASP, rev-vdW-DF2 relaxation, 4 runs (20 atoms): from 8.4 min (288 k-points, 3 steps) to 51 min (96 k-points, spin-polarised, 10 steps) on 32 vCPUs, summing to 1.8 h.", "VASP, rev-vdW-DF2 single point with band energies (20 atoms, 252 k-points, bands at 150 k-points): 11 min on 32 vCPUs (AMD EPYC).", "Together these used 197 vCPU-hours."]}}